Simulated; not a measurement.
{"formula": "CaCuScS3", "space_group": "Pnma", "property": "orbital make-up of the electronic states", "method": {"name": "r²SCAN, with Löwdin's projections of the states", "program": "our DFT code", "known_error": "In our tests on 61 crystals, our DFT code and VASP agreed within 0.05 eV on a centre and 1 point on a share nine times in ten, but another choice of orbitals often changes a share by 10 to 60% of itself, and typically moves a centre by 0.1 eV, or by 0.3 for an early metal's d and 0.7 for a metal's p."}, "notes": ["Our DFT code projects the states on free atoms' orbitals, made orthogonal by Löwdin's method, and our own script averages over energy, so counts and shares are approximate.", "A shell's centre is the mean energy of the middle 80% of its filled states, over all its element's atoms, and its marks are the means around their 10% and 90% points. Its count includes its share of the bonds, so a formally empty shell has one too.", "Energies are from the valence-band top, and states are counted down to −12 eV, or −17 for Sc 3d and S 3p. A shell may have gaps between its marks, so its centre is a mean and needn't be a level. Weight in a distant band can pull a mark far out, and the centre too.", "The shares of the highest filled and the lowest empty state are means over any states that are degenerate with them. Those within 0.3 eV can differ, since a flatter band nearby can outweigh that state.", "The rest of the states lies in shells that aren't named, such as most elements' outer s, or in no orbital, as between the atoms. Most metals' empty p shells aren't projected on, so their neighbours' counts and shares take in part of that weight.", "The empty d shell of Ca is projected on for the shares, and not for the counts.", "The d shells of Ca and Sc are wide enough to take in part of the neighbours' states, so their weight in the filled states can be too high.", "The remaining notes are on the crystal's structure and ground state.", "r²SCAN puts Cu's and Ag's filled d levels too high, so such a compound's gap is typically 0.6 to 1.1 eV too narrow, and can close."], "caution": "The crystal's structure or ground state is in some doubt; see the notes after the results.", "structure": {"cell": {"a": 8.802, "b": 3.783, "c": 13.865}, "sites": [["Ca", "4c", 0.0541, 0.25, 0.19], ["Cu", "4c", 0.1354, 0.25, 0.6391], ["Sc", "4c", 0.3131, 0.25, 0.9614], ["S", "4c", 0.0078, 0.25, 0.3947], ["S", "4c", 0.1862, 0.25, 0.7984], ["S", "4c", 0.3423, 0.25, 0.5415]], "relaxed_in": "r²SCAN", "starting_structure": "a calculated one from the Open Quantum Materials Database"}, "values": {"filled_shells": {"Cu 3d": {"electrons_per_atom": 9.7, "centre_eV": -2.2, "lower_mark_eV": -4.0, "upper_mark_eV": -0.8}, "Sc 3d": {"electrons_per_atom": 1.7, "centre_eV": null, "lower_mark_eV": null, "upper_mark_eV": -0.9}, "S 3p": {"electrons_per_atom": 5.1, "centre_eV": -3.15, "lower_mark_eV": -5.1, "upper_mark_eV": -0.9}}, "shares_within_0.3_eV_of_the_valence_band_top_percent": {"S 3p": 59, "Cu 3d": 33, "Sc 3d": 4, "Ca 3d": 2, "the rest": 2}, "shares_within_0.3_eV_of_the_conduction_band_bottom_percent": {"Sc 3d": 66, "Ca 3d": 11, "S 3p": 8, "Cu 3d": 6, "the rest": 9}, "shares_of_the_highest_filled_state_percent": {"S 3p": 63, "Cu 3d": 26, "Sc 3d": 7, "Ca 3d": 3, "the rest": 2}, "shares_of_the_lowest_empty_state_percent": {"Sc 3d": 58, "Ca 3d": 18, "Cu 3d": 9, "S 3p": 8, "the rest": 8}}, "ground_state": {"method": "r²SCAN", "program": "our DFT code", "energy_above_hull_meV_per_atom": 54, "magnetic_order": "none"}, "notes_on_the_results": {"notes": ["Part of Sc 3d lies far down, among the s bands, which pull its lower mark down to −9.7 eV, and can pull its centre too, which comes out at −3.36 eV, so neither is given as a value.", "The remaining notes are on the crystal's structure and ground state.", "Another structure of this formula, one from OQMD in space group Pnma too but with its atoms arranged differently, lies 54 meV per atom below the crystal."]}, "run_times": {"this_property": ["Our DFT code, r²SCAN single point with density of states, 2 runs (24 atoms, 63 k-points, 420-point k-mesh for the density of states): 75 s to 1.7 min each on 16 vCPUs (Intel Xeon).", "Of these, the runs added for the analysis of the shells (methods run: r²SCAN) used 20 vCPU-minutes.", "Of these, the runs added for the analysis of the band edges (methods run: r²SCAN) used 27 vCPU-minutes.", "A calculation may also rest on runs that weren't added for it."]}}